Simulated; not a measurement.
{"material": "amorphous Zr₇₀Y₂₂La₈ oxide", "family": "amorphous high-κ oxides", "design": {"base": "Zr", "second": "Y", "second_percent": 22, "third": "La", "third_percent": 8, "fourth": null, "fourth_percent": 0, "nitrogen": 0}, "nominal_atomic_percent": {"La": 2.81, "O": 64.91, "Y": 7.72, "Zr": 24.56}, "method": "The learned potential PET-MAD-S 1.6 cooled 6 melts of about 99 atoms (starting temperature 3900 to 4500 K) at 87 to 300 K/ps, with its pressure corrected to DFT's, to 45% of their starting temperature, and then to 300 K in a few ps. r²SCAN+rVV10 then relaxed each glass's atoms and volume at 0 K. Springs kept the hot anions from pairing. So fast a quench leaves more disorder than a real glass has, and the composition may really crystallise or unmix. VASP then calculated the cells in r²SCAN+rVV10 at one k-point, without spin. A cell counts as relaxed if no force is over 0.15 eV/Å. A learned potential proposes how the ions follow a strain or a field, and directions in which it slides are pinned. That can leave one cell's modulus a fifth too high. The moduli are Voigt's averages, an upper bound. Neighbours are counted within 1.32 times the cation's usual distance to its three nearest anions, and their means are over the cations. The mean bond length averages each kind of bond's median. The formation energy is from the elements' crystals and molecules, whose runs had their own cutoff and k-meshes, with no correction. The electrons' responses are plain r²SCAN's. The spectrum is of independent electrons on a finer mesh, with the empty bands raised by HSE06's shift. Tauc's line is fitted where α is 30,000 to 200,000 per cm, and no gap is given where it ends well below the cells' lowest transitions. The index is at 633 nm, from ε∞ in a finite field, with that spectrum's dispersion.", "check_against_measurements": {"summary": "Against measurements on dense films and bulk glasses of oxides and oxynitrides, this method's mean error, and its root-mean-square error in a change, were: density 1% low and 5% (45 cases); Young's modulus 18% low and 21% (29 cases); index 1% high and 3% (34 cases); dielectric constant κ 3% low and 37% (76 cases); Tauc gap 13% low and 23% (31 cases, and 1 with no value). Over amorphous materials of all sorts, they were 1% high and 2% for 50 bond lengths, and 1% high and 13% for 53 coordination numbers. No formation energy or thermal conductivity was compared.", "properties": {"density": {"bar": "met", "least_change_taken_as_resolved": "12%"}, "Young's modulus": {"bar": "missed, with an error in a change of 21% (23% among films), against a bar of 11% and 64% for predicting no change", "least_change_taken_as_resolved": "26%"}, "refractive index": {"bar": "missed, with an error in a change of 4.1% among films, against a bar of 3.5% and 19% for predicting no change", "least_change_taken_as_resolved": "7%"}, "dielectric constant κ": {"bar": "missed, with an error in a change of 37% (45% among films), against a bar of 15% and 90% for predicting no change", "least_change_taken_as_resolved": "57%"}, "Tauc gap": {"bar": "missed, with an error in a change of 23%, against a bar of 9% and 39% for predicting no change", "least_change_taken_as_resolved": "26%"}, "mean bond length": {"bar": "missed, with an error in a change of 2.7% among films, against a bar of 2% and 22% for predicting no change", "least_change_taken_as_resolved": "4%"}, "mean coordination number": {"bar": "missed, with an error in a change of 13% (15% among films), against a bar of 10% and 69% for predicting no change", "least_change_taken_as_resolved": "17%"}}}, "known_limit": "In the comparison with measurements, five of nine films with much La or Zr had a calculated κ of 1.6 to 1.8 times the measured one, though two of LaLuO₃ had a third too little. So a rise in κ that comes from adding either may not be real.", "density_g_per_cm3": {"mean": 5.488, "standard_error": 0.075, "cells": 6}, "youngs_modulus_gpa": {"mean": 129.35, "standard_error": 6.27, "cells": 6}, "refractive_index": {"mean": 2.12, "standard_error": 0.015, "cells": 4}, "static_dielectric_constant": {"mean": 22.765, "standard_error": 1.634, "cells": 4}, "tauc_gap_ev": {"mean": 5.167, "standard_error": 0.037, "cells": 4}, "mean_coordination": {"mean": 6.553, "standard_error": 0.099, "cells": 6}, "mean_bond_length_angstrom": {"mean": 2.208, "standard_error": 0.006, "cells": 6}, "formation_energy_ev_per_atom": {"mean": -3.715, "standard_error": 0.006, "cells": 6}, "reuss_lower_bound_on_youngs_modulus_gpa": 113.486, "neighbours": {"La": {"O": {"number": 7.875, "median_distance_angstrom": 2.535}}, "O": {"La": {"number": 0.327, "median_distance_angstrom": 2.535}, "Y": {"number": 0.818, "median_distance_angstrom": 2.325}, "Zr": {"number": 2.395, "median_distance_angstrom": 2.123}}, "Y": {"O": {"number": 6.848, "median_distance_angstrom": 2.325}}, "Zr": {"O": {"number": 6.315, "median_distance_angstrom": 2.123}}}, "spectrum": {"note": "Near and below the gap it includes the defect states that so fast a quench leaves.", "photon_energy_ev": [4.2, 4.7, 5.2, 5.7, 6.2, 6.7, 7.2, 7.7, 8.2], "epsilon_2": [0.0, 0.002, 0.073, 0.519, 1.829, 3.512, 4.931, 5.364, 5.451]}, "notes_on_the_results": {"remarks": ["2 of the 6 melts showed Bragg peaks at first, and ended amorphous only when cooled again, faster.", "HSE06's highest filled and lowest empty levels at Γ, which may be a defect's, lie 5.10, 4.91, 4.67, 4.86 eV apart in the cells. It puts the six levels on each side of the gap 1.11 eV further apart, on average, than r²SCAN does.", "Tauc's line is fitted to the cells' mean r²SCAN spectrum of independent electrons, raised by that much, where α is 30,000 to 200,000 cm⁻¹. α first reaches 10,000 cm⁻¹ at 5.30 eV and 100,000 cm⁻¹ at 5.90 eV.", "The cells' own indices are 2.113, 2.094, 2.162, 2.110, and those cells' mean density is 5.427 g/cm³."]}, "run_times": ["melt and quench on the learned potential PET-MAD-S 1.6 (with VASP's single points, to correct its pressure), 6 runs (97 to 102 atoms): 8,695 to 11,865 s each on 4 vCPUs (AMD EPYC).", "r²SCAN+rVV10 relaxation in VASP, 6 runs (97 to 102 atoms): 365 to 1,130 s each on 16 vCPUs (AMD EPYC, Intel Xeon).", "r²SCAN response to a field in VASP, 4 runs (97 to 102 atoms): 2,381 to 4,067 s each on 16 vCPUs (AMD EPYC).", "r²SCAN+rVV10 force constants in VASP, 4 runs (97 to 102 atoms): 659 to 855 s each on 16 vCPUs (AMD EPYC, Intel Xeon).", "r²SCAN+rVV10 elastic constants in VASP, 6 runs (97 to 102 atoms): 1,037 to 2,238 s each on 16 vCPUs (AMD EPYC, Intel Xeon).", "HSE06 levels in VASP, 4 runs (97 to 102 atoms): 255 to 576 s each on 16 vCPUs (AMD EPYC, Intel Xeon).", "r²SCAN optical spectrum in VASP, 4 runs (97 to 102 atoms): 814 to 1,488 s each on 16 vCPUs (AMD EPYC, Intel Xeon)."]}